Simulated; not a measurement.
{"formula": "GdCoSnH2", "space_group": "P6_3/mmc", "property": "relaxed structure and formation energy", "method": {"name": "r²SCAN", "program": "dft", "known_error": "On compounds other than oxides and halides in our tests, it missed measured formation enthalpies by 0.06 eV per atom and volumes by 1.6% on average. Its competing phases and elements may have used any of our builds. Put on one zero, their energies agreed within 0.13 meV per atom in nine of ten, but about one magnetic run in fifty ended in another state."}, "notes": ["A learned potential took the relaxation's first steps, and DFT finished it. No distortion of lower symmetry was looked for, except any that an order of spins or orbitals brings, so the crystal may be unstable against one.", "The values with spin–orbit coupling rest on a further run, with no atom moved and the spins started along c. All the others leave it out.", "The hull is built from a list of measured and predicted phases of these elements, in the same method. Most of those were relaxed by a learned potential and then loosely by DFT, which in a few left the potential's cell as it was.", "In our tests the cohesive energies of 22 transition metals missed by 0.4 eV per atom on average, and a compound carries its elements' errors in proportion.", "The states at the Fermi level are averaged over about 0.1 eV.", "The formation energy leaves out zero-point energy, which matters with so much hydrogen.", "Our list of phases has no other structure of this formula, so none was compared.", "r²SCAN can give a metal moments that are too large, or that the real one lacks, and can choose the wrong order.", "r²SCAN puts the magnetic metals Cr, Fe and Co too low in energy beside many of their compounds, so this crystal's energy above the hull may be too high."], "structure": {"cell": {"a": 4.31, "c": 8.364}, "sites": [["Gd", "2a", 0, 0, 0], ["Co", "2c", "1/3", "2/3", 0.25], ["Sn", "2d", "1/3", "2/3", 0.75], ["H", "4f", "1/3", "2/3", 0.0615]], "relaxed_in": "r²SCAN", "before_relaxation": {"source": "a calculated one, made by putting other elements into a structure from the Materials Project or the Crystallography Open Database and relaxing it with the learned potential PET-OMat", "space_group": "P6_3/mmc", "cell": {"a": 4.343, "c": 8.402}, "sites": [["Gd", "2a", 0, 0, 0], ["Co", "2c", "1/3", "2/3", 0.25], ["Sn", "2d", "1/3", "2/3", 0.75], ["H", "4f", "1/3", "2/3", 0.0613]]}}, "values": {"formation_energy_eV_per_atom": -0.424, "energy_above_hull_meV_per_atom": 72, "cohesive_energy_eV_per_atom": 3.76, "band_gap_eV": 0.0, "states_at_fermi_level_per_eV_per_atom": 0.41, "unenhanced_sommerfeld_coefficient_mJ_per_K2_per_mol_of_atoms": 0.98, "density_g_per_cm3": 8.32, "volume_Å3_per_atom": 13.45, "magnetic_order": "ferromagnetic", "kind_of_order_is_decided_in_this_method": true, "net_moment_μB_per_formula_unit": 7.72, "formation_energy_with_spin_orbit_eV_per_atom": -0.425, "band_gap_with_spin_orbit_eV": 0.0, "states_at_fermi_level_with_spin_orbit_per_eV_per_atom": 0.42, "dimensions_of_bonding": 3, "is_polar": false, "nearest_neighbours_Å": {"Co–H": 1.58, "Co–Sn": 2.49, "Gd–H": 2.54}, "neighbours": {"Gd": "6 H at 2.54 Å, 6 Co at 3.25 Å and 6 Sn at 3.25 Å", "Co": "2 H at 1.58 Å (180° apart), 3 Sn at 2.49 Å and 6 Gd at 3.25 Å", "Sn": "3 Co at 2.49 Å and 6 Gd at 3.25 Å", "H": "1 Co at 1.58 Å and 3 Gd at 2.54 Å"}, "lowest_mixture_of_other_formulas": [{"formula": "GdCoH4", "space_group": "Cmcm", "share_of_atoms": 0.6, "formation_energy_eV_per_atom": -0.516, "structure_is_by_analogy": true}, {"formula": "Gd3CoSn6", "space_group": "Cmcm", "share_of_atoms": 0.333, "formation_energy_eV_per_atom": -0.556, "structure_is_by_analogy": true}, {"formula": "Co", "share_of_atoms": 0.067}], "energy_above_that_mixture_meV_per_atom": 72}, "notes_on_the_results": {"notes": ["Through its 6 H, Gd shares edges with 6 Gd. That count leaves out Co and Sn.", "The formation energy is relative to ferromagnetic hcp Gd, ferromagnetic fcc Co (lower in r²SCAN than its usual form), grey Sn and H₂ molecules."]}, "run_times": {"relaxation_and_ground_state": ["r²SCAN single point, 6 runs (10 atoms, spin-polarised): from 12 s (81 k-points) to 35 s (864 k-points) on 4 vCPUs (Intel Xeon), summing to 1.8 min.", "r²SCAN single point, 5 runs (spin-polarised): from 12 s to 29 s (both of those: 20 atoms, 160 k-points, light settings) on 16 vCPUs (Intel Xeon), summing to 1.7 min.", "r²SCAN relaxation, 2 runs (10 atoms, 405 k-points, spin-polarised, 5 steps): 8 to 14 s each on 16 vCPUs (Intel Xeon).", "r²SCAN single point (10 atoms, 320 k-points, spin-polarised, light settings): 72 s on 4 vCPUs (Intel Xeon).", "r²SCAN single point with band energies (10 atoms, 864 k-points, bands at 147 k-points, spin-polarised): 23 s on 16 vCPUs (Intel Xeon).", "r²SCAN single point with density of states (10 atoms, 196 k-points, 1,568-point k-mesh for the density of states, spin-polarised): 12 s on 16 vCPUs (Intel Xeon).", "r²SCAN+SOC single point with density of states (10 atoms, 196 k-points, 1,568-point k-mesh for the density of states): 36 s on 16 vCPUs (Intel Xeon).", "Together these used 64 vCPU-minutes."]}}